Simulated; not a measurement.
{"formula": "Tl3Ca2PaS6", "space_group": "C2/m", "property": "electric field gradients and quadrupole couplings", "method": {"name": "r²SCAN+rVV10", "program": "dft", "known_error": "In our tests on 74 crystals, 83 quadrupole couplings of various elements lay typically 10% from the measured ones, and within 25% four times in five, though small ones can be far off."}, "notes": ["The gradients are for atoms at rest. Vzz is the tensor's principal value of largest size. A coupling is the size of eQVzz/h, for the isotope's tabulated quadrupole moment Q (Stone, IAEA, INDC(NDS)-0833, 2021). A site's number counts its element's sites in the structure's order. The gradients are calculated with harder PAW data than usual, which can change the gradients at elements other than Pa by about a tenth.", "Spin–orbit coupling is left out, which can move the gradients at and beside Tl and Pa. In our tests it moved some heavy elements' by next to nothing, and Bi's in Bi₂Se₃ by over half.", "The remaining notes are on the crystal's structure and ground state.", "Few compounds of Pa have been made, so a missing competing phase is likelier than usual.", "The gap in r²SCAN+rVV10 is typically 20 to 30% too narrow, by our tests.", "With spin–orbit coupling a gap in r²SCAN+rVV10 is usually too narrow, so it needn't be nearer the real one than the gap without."], "caution": "Some of these results are doubtful; see the notes after them.", "structure": {"cell": {"a": 7.016, "b": 12.118, "c": 7.759, "beta": 107.28}, "sites": [["Tl", "2a", 0, 0, 0], ["Tl", "4g", 0, 0.3296, 0], ["Ca", "4h", 0, 0.1661, 0.5], ["Pa", "2d", 0, 0.5, 0.5], ["S", "4i", 0.2562, 0, 0.7069], ["S", "8j", 0.2232, 0.3437, 0.7]], "relaxed_in": "r²SCAN+rVV10", "starting_structure": "a calculated one from the Alexandria database"}, "values": {"sites": {"Tl1": {"Vzz_1e21_V_per_m2": -8.03, "asymmetry": 0.86}, "Tl2": {"Vzz_1e21_V_per_m2": -6.57, "asymmetry": 0.18}, "Ca": {"Vzz_1e21_V_per_m2": 0.88, "asymmetry": 0.4, "isotope": "43Ca", "quadrupole_coupling_size_MHz": 0.871, "highest_NQR_line_MHz": 0.184}, "Pa": {"Vzz_1e21_V_per_m2": 4.82, "asymmetry": 0.74, "Vzz_axis": "along c"}, "S1": {"Vzz_1e21_V_per_m2": 1.6, "asymmetry": 0.76, "isotope": "33S", "quadrupole_coupling_size_MHz": 2.68, "highest_NQR_line_MHz": 1.47}, "S2": {"Vzz_1e21_V_per_m2": -1.45, "asymmetry": 0.9, "isotope": "33S", "quadrupole_coupling_size_MHz": 2.43, "highest_NQR_line_MHz": 1.37}}}, "ground_state": {"method": "r²SCAN+rVV10", "program": "dft", "energy_above_hull_meV_per_atom": 0, "magnetic_order": "none"}, "notes_on_the_results": {"notes": ["Where the asymmetry is near 1, Vzz's sign and axis say little."]}, "run_times": {"this_property": ["r²SCAN+rVV10 single point with electric field gradients (12 atoms, 135 k-points, 800 eV cutoff): 39 s on 16 vCPUs (Intel Xeon)."]}}